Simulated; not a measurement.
{"layers_of": "H", "formula": "H", "series": "Only the coverage changes.", "face": "Mo₃Si(110)", "about": "Part of a network of reactions for the thermal atomic layer deposition of Mo3Si on itself. The slab was cut from the crystal at rev-vdW-DF2's lattice (a = 4.891 Å), and is 6.7 Å thick, with its lowest 44% of atoms held and Si outermost. In rev-vdW-DF2 it had the lowest surface energy of 15 endings of 5 low-index faces that aren't polar, each in its smallest cell, at chemical potentials midway between those of the film's equilibria with its two neighbouring solids. In rev-vdW-DF2's tests of this slab with Cl, CO and an adatom, a finer k-mesh than the energies' moved an energy of adsorption by up to 0.008 eV (0.5%), a wider cell (where the site was the same) by 0.005 eV (0.3%), and more held layers by 0.05 eV (3.1%), where the percentages are of those energies' mean size.", "method": "Plane-wave PAW DFT in our DFT code. rev-vdW-DF2 made the structures and vibrations, from starts that learned potentials proposed, and r²SCAN+rVV10, optB88-vdW and RPBE are single points on those structures. optB88-vdW is close kin to rev-vdW-DF2, so their agreement shows little. RPBE has no dispersion, so it binds large fragments too weakly, to the slab and to each other. A star marks what is adsorbed. Energies are electronic, with no zero-point energy unless they say so. PET-MAD ran with D3 dispersion. The slab is Mo48Si24, with its lowest 32 atoms held, in a cell of 1.35 nm² by 22.5 Å, with a dipole correction. Its k-mesh is 2×2 shifted for structures and 3×3 shifted for energies, which are extrapolated from a Gaussian smearing of 0.2 eV. Each energy had a search for lower electronic states. rev-vdW-DF2's also tested for a magnet, and the other methods have spin only where it found one. Each layer is the lowest that was found with every copy whole and touching the slab, and with no atom of the slab over about 1.8 Å from its site. It has to repeat with the cell, so an order that doesn't fit is missed. Copies may not come within bonding distance, of about 1.25 single bonds, except by metal, Si or B atoms, or as bare P. Nothing here tests a layer against breaking up, or against a compound of the film.", "known_errors": ["Against 9 binding energies of H, O and small molecules on Ru, Rh and Ir, derived from measurements, the mean absolute error was 0.33 eV (29% of the mean size) in rev-vdW-DF2, 0.49 (43%) in r²SCAN+rVV10, 0.33 (29%) in optB88-vdW and 0.29 (25%) in RPBE. In rev-vdW-DF2, all of them were too strong. RPBE's error is mostly that of NH₃ and two alkanes, which it binds too weakly or not at all. In rev-vdW-DF2, 7 differences between them of over 0.2 eV (0.61 on average) were 25% off, and 100% had the right sign. So rev-vdW-DF2 missed our pass mark (0.2 eV and 25%, with differences under 50% off and 85% right in sign). Trends between faces are barely tested. No measured case had a halogen, a precursor or a large ligand, or was on Mo or a compound.", "Against the 7 densest layers seen in vacuum on Ru and Rh, the mean absolute error was 0.10 of a layer (17% of the mean size) in rev-vdW-DF2, 0.14 (23%) in r²SCAN+rVV10, 0.10 (17%) in optB88-vdW and 0.08 (14%) in RPBE. Ours end where one more molecule binds by under 30 kT, partly at assumed temperatures, and Cl's and Br's were 56% and 31% too dense in rev-vdW-DF2, though slow sticking may limit the measured ones. Against 2 measured falls of binding with coverage on Ru, the mean absolute error was 0.18 eV (41% of the mean size) in rev-vdW-DF2, 0.15 (34%) in r²SCAN+rVV10, 0.18 (40%) in optB88-vdW and 0.07 (16%) in RPBE. So rev-vdW-DF2 met our pass mark (20% in the layers, and 0.2 eV and 50% in the falls). No measured case was of a large ligand, or on Mo or a compound.", "For 42 random fragments and faces, a search twice as long from another seed differed by 0.010 eV a copy on average over 216 counts (4% of their mean change with coverage), and 0.24 at worst, where no atom of the slab had moved by over 0.8 Å. Where one had, it was 0.037 eV a copy on average over 69 counts (11% of their mean change with coverage), and 0.23 at worst.", "In 54 random cases with no spin in the narrower cells, VASP's r²SCAN+rVV10 gave the changes in a copy's mean energy with coverage within 0.011 eV of this program's on average (2.4% of their mean size), and 0.05 eV at worst."], "search": "At each count the learned potential PET-MAD began 64 to 96 relaxations, of ordered and random arrangements and of changes to the lowest. Another learned potential also ranked the lowest, with short anneals. DFT relaxed up to 5 of each count, and a lower one may exist.", "reaction": "½ H2(g) → H*", "how_to_read": "A further copy's energy is the mean for those added since the row before. Structures have z from the clean slab's highest atom. Only the last listed copy vibrates, with everything else still, and it needn't be a typical one.", "clean_face_in_rev-vdW-DF2": {"sides_Å": [[11.98, 0.0], [-3.99, 11.3]], "repeats_of_its_smallest_cell": 4, "work_function_eV": 4.7, "highest_atoms_Å": "Mo 9.42 0.62 -2.37; Mo 5.43 3.44 -2.37; Mo -2.56 9.09 -2.37; Mo 1.44 6.27 -2.37; Mo 6.55 0.79 -2.37; Mo 2.56 3.61 -2.37; Mo 6.55 9.26 -2.37; Mo -1.44 6.44 -2.37; Mo 3.99 7.77 -1.53; Mo 0.00 10.59 -1.53; Mo 7.99 4.94 -1.53; Mo 0.00 2.12 -1.53; Mo 2.00 9.18 -1.52; Mo 2.00 0.71 -1.53; Mo 5.99 6.35 -1.53; Mo 9.98 3.53 -1.53; Mo 4.45 10.52 -0.58; Mo 4.45 2.05 -0.58; Mo 8.44 7.70 -0.58; Mo 0.45 4.88 -0.58; Mo 7.53 2.18 -0.58; Mo 3.54 5.01 -0.58; Mo 7.53 10.66 -0.58; Mo -0.45 7.83 -0.58; Si 6.04 0.06 0.00; Si 2.04 2.89 0.00; Si 6.04 8.54 0.00; Si -1.95 5.71 0.00; Si 1.95 7.00 0.00; Si -2.04 9.82 0.00; Si 5.94 4.17 0.00; Si 9.94 1.35 0.00"}, "layers": [{"copies": 1, "per_nm²": 0.7, "each_further_copy_eV": {"rev-vdW-DF2": -0.1, "r²SCAN+rVV10": -0.08, "optB88-vdW": -0.1, "RPBE": 0.02, "range": "0.12 eV, of values near zero (0.02 eV without RPBE)", "signs": "too near zero to tell"}, "in_rev-vdW-DF2": {"copies_by_their_bonds": {"H to 1 Mo": 1}, "bonds_to_the_slab_Å": {"H–Mo": "1.73"}, "mean_bader_charge_e": -0.31, "work_function_eV": 4.84, "largest_move_of_a_slab_atom_Å": 0.17, "the_last_copy's_wavenumbers_cm-1": "455 489 1738", "structure_Å": "H 3.61 5.10 1.26"}}, {"copies": 4, "per_nm²": 3.0, "each_further_copy_eV": {"rev-vdW-DF2": -0.08, "r²SCAN+rVV10": -0.12, "optB88-vdW": -0.05, "RPBE": 0.05, "range": "0.17 eV, of values near zero (0.07 eV without RPBE)", "signs": "differ, but only by RPBE's"}, "mean_of_all_copies_eV": {"rev-vdW-DF2": -0.08, "r²SCAN+rVV10": -0.11, "optB88-vdW": -0.06, "RPBE": 0.05}, "in_rev-vdW-DF2": {"copies_by_their_bonds": {"H to 1 Mo and 1 Si": 4}, "bonds_to_the_slab_Å": {"H–Mo": "1.92 to 1.93", "H–Si": "1.69 to 1.70"}, "to_the_nearest_other_copy_Å": "2.79", "mean_bader_charge_e": -0.53, "work_function_eV": 4.78, "largest_move_of_a_slab_atom_Å": 0.15, "the_last_copy's_wavenumbers_cm-1": "494 874 1282", "structure_Å": "H 6.93 3.16 0.98; H 10.89 0.35 0.96; H 5.05 9.55 0.98; H 5.08 1.07 0.96"}}, {"copies": 8, "per_nm²": 5.9, "each_further_copy_eV": {"rev-vdW-DF2": -0.13, "r²SCAN+rVV10": -0.16, "optB88-vdW": -0.12, "RPBE": 0.0, "range": "0.16 eV, 156% of their mean size (0.04 eV without RPBE)", "signs": "too near zero to tell"}, "mean_of_all_copies_eV": {"rev-vdW-DF2": -0.11, "r²SCAN+rVV10": -0.13, "optB88-vdW": -0.09, "RPBE": 0.02}, "in_rev-vdW-DF2": {"copies_by_their_bonds": {"H to 1 Mo and 1 Si": 7, "H to 1 Mo": 1}, "bonds_to_the_slab_Å": {"H–Mo": "1.73 to 1.95", "H–Si": "1.66 to 1.71"}, "to_the_nearest_other_copy_Å": "2.74 to 2.81", "mean_bader_charge_e": -0.5, "work_function_eV": 4.95, "largest_move_of_a_slab_atom_Å": 0.19, "the_last_copy_is_bonded": "H to 1 Mo and 1 Si", "the_last_copy's_wavenumbers_cm-1": "512 812 1294", "structure_Å": "H 6.92 3.16 0.99; H 2.88 5.99 0.99; H -0.52 7.85 1.25; H 10.91 0.37 0.97; H 5.07 9.56 0.98; H 9.03 6.62 0.99; H 5.06 1.06 0.98; H 1.06 3.89 0.98"}}, {"copies": 12, "per_nm²": 8.9, "each_further_copy_eV": {"rev-vdW-DF2": -0.11, "r²SCAN+rVV10": -0.16, "optB88-vdW": -0.05, "RPBE": 0.04, "range": "0.20 eV, of values near zero (0.11 eV without RPBE)", "signs": "differ, but only by RPBE's"}, "mean_of_all_copies_eV": {"rev-vdW-DF2": -0.11, "r²SCAN+rVV10": -0.14, "optB88-vdW": -0.08, "RPBE": 0.03}, "in_rev-vdW-DF2": {"copies_by_their_bonds": {"H to 1 Mo and 1 Si": 5, "H to 3 Mo": 4, "H to 1 Mo": 3}, "bonds_to_the_slab_Å": {"H–Mo": "1.73 to 2.02", "H–Si": "1.63 to 1.70"}, "to_the_nearest_other_copy_Å": "2.19 to 2.96", "mean_bader_charge_e": -0.41, "work_function_eV": 4.96, "largest_move_of_a_slab_atom_Å": 0.18, "the_last_copy_is_bonded": "H to 1 Mo and 1 Si", "the_last_copy's_wavenumbers_cm-1": "460 935 1355", "structure_Å": "H 3.36 8.90 -0.18; H 11.00 0.50 0.98; H 2.97 6.21 1.00; H 7.30 6.01 -0.18; H 4.45 2.03 1.24; H 9.01 6.72 1.00; H 6.99 3.40 0.96; H -0.67 3.21 -0.12; H 3.25 0.43 -0.12; H -0.55 7.75 1.26; H 0.53 4.88 1.24; H -3.18 10.47 0.99"}}, {"copies": 16, "per_nm²": 11.8, "each_further_copy_eV": {"rev-vdW-DF2": -0.16, "r²SCAN+rVV10": -0.21, "optB88-vdW": -0.13, "RPBE": -0.05, "range": "0.16 eV, 116% of their mean size (0.08 eV without RPBE)", "signs": "agree"}, "mean_of_all_copies_eV": {"rev-vdW-DF2": -0.12, "r²SCAN+rVV10": -0.16, "optB88-vdW": -0.09, "RPBE": 0.01}, "in_rev-vdW-DF2": {"copies_by_their_bonds": {"H to 1 Mo and 1 Si": 8, "H to 1 Mo": 4, "H to 3 Mo": 4}, "bonds_to_the_slab_Å": {"H–Mo": "1.72 to 1.95", "H–Si": "1.66 to 1.76"}, "to_the_nearest_other_copy_Å": "2.12 to 2.64", "mean_bader_charge_e": -0.41, "work_function_eV": 4.84, "largest_move_of_a_slab_atom_Å": 0.2, "the_last_copy_is_bonded": "H to 1 Mo", "the_last_copy's_wavenumbers_cm-1": "494 537 1762", "structure_Å": "H 4.44 2.06 1.20; H -0.50 7.78 1.28; H 4.78 4.76 1.01; H 10.90 0.47 1.00; H 8.77 1.93 1.03; H 7.25 6.02 -0.15; H 3.24 0.41 -0.12; H 0.51 4.88 1.24; H 6.88 3.26 1.02; H 9.08 6.73 1.00; H -3.22 10.44 0.99; H -0.71 3.21 -0.12; H 2.96 6.17 0.98; H 3.30 8.84 -0.12; H 7.41 8.03 1.02; H 4.44 10.57 1.23"}}, {"copies": 20, "per_nm²": 14.8, "each_further_copy_eV": {"rev-vdW-DF2": -0.21, "r²SCAN+rVV10": -0.22, "optB88-vdW": -0.19, "RPBE": -0.07, "range": "0.15 eV, 87% of their mean size (0.03 eV without RPBE)", "signs": "agree"}, "mean_of_all_copies_eV": {"rev-vdW-DF2": -0.14, "r²SCAN+rVV10": -0.17, "optB88-vdW": -0.11, "RPBE": -0.01}, "in_rev-vdW-DF2": {"copies_by_their_bonds": {"H to 1 Mo": 8, "H to 3 Mo": 7, "H to 1 Si": 4, "H to 1 Mo and 1 Si": 1}, "bonds_to_the_slab_Å": {"H–Mo": "1.73 to 2.00", "H–Si": "1.49 to 1.65"}, "to_the_nearest_other_copy_Å": "1.96 to 2.72", "mean_bader_charge_e": -0.39, "work_function_eV": 5.22, "largest_move_of_a_slab_atom_Å": 0.35, "the_last_copy_is_bonded": "H to 1 Si", "the_last_copy's_wavenumbers_cm-1": "601 611 2084", "structure_Å": "H 4.30 2.01 1.17; H 7.68 2.17 1.18; H 4.81 11.03 1.07; H 3.37 8.90 -0.14; H 3.29 0.41 -0.14; H -0.96 9.09 0.95; H 5.68 8.27 1.56; H 10.22 1.69 1.61; H -0.73 7.15 1.13; H 8.71 3.76 -0.15; H 7.39 10.60 1.19; H 4.66 6.63 -0.13; H 3.28 4.72 1.23; H 0.61 0.99 -0.13; H 8.40 7.65 1.12; H 7.33 6.08 -0.13; H 0.37 4.77 1.10; H -0.70 3.26 -0.16; H 9.75 5.30 1.59; H 1.75 2.51 1.61"}}, {"copies": 24, "per_nm²": 17.7, "each_further_copy_eV": {"rev-vdW-DF2": -0.17, "r²SCAN+rVV10": -0.22, "optB88-vdW": -0.16, "RPBE": -0.06, "range": "0.16 eV, 105% of their mean size (0.06 eV without RPBE)", "signs": "agree"}, "mean_of_all_copies_eV": {"rev-vdW-DF2": -0.14, "r²SCAN+rVV10": -0.18, "optB88-vdW": -0.12, "RPBE": -0.02}, "in_rev-vdW-DF2": {"copies_by_their_bonds": {"H to 3 Mo": 8, "H to 1 Mo": 8, "H to 1 Si": 8}, "bonds_to_the_slab_Å": {"H–Mo": "1.73 to 1.97", "H–Si": "1.49 to 1.50"}, "to_the_nearest_other_copy_Å": "2.32 to 2.65", "mean_bader_charge_e": -0.43, "work_function_eV": 5.19, "largest_move_of_a_slab_atom_Å": 0.34, "the_last_copy_is_bonded": "H to 1 Mo", "the_last_copy's_wavenumbers_cm-1": "441 480 1748", "structure_Å": "H 0.67 0.94 -0.16; H 0.80 5.37 1.04; H 4.80 2.54 1.04; H 3.32 0.46 -0.14; H -0.67 3.29 -0.14; H 10.17 1.68 1.62; H -1.81 10.15 1.62; H 7.53 10.65 1.11; H 2.18 7.32 1.62; H 6.18 4.50 1.62; H 9.81 5.40 1.57; H 1.83 11.05 1.57; H 4.66 6.59 -0.16; H 0.67 9.41 -0.16; H -0.46 7.82 1.11; H 8.65 3.76 -0.16; H 7.53 2.18 1.11; H 5.82 8.23 1.57; H 8.79 8.19 1.04; H 4.80 11.02 1.04; H 3.32 8.93 -0.14; H 7.32 6.11 -0.14; H 1.82 2.58 1.57; H 3.54 5.00 1.11"}}, {"copies": 28, "per_nm²": 20.7, "each_further_copy_eV": {"rev-vdW-DF2": 0.09, "r²SCAN+rVV10": -0.01, "optB88-vdW": 0.15, "RPBE": 0.2, "range": "0.21 eV, 187% of their mean size (0.16 eV without RPBE)", "signs": "too near zero to tell"}, "mean_of_all_copies_eV": {"rev-vdW-DF2": -0.11, "r²SCAN+rVV10": -0.16, "optB88-vdW": -0.08, "RPBE": 0.01}, "in_rev-vdW-DF2": {"copies_by_their_bonds": {"H to 3 Mo": 8, "H to 1 Mo and 1 Si": 8, "H to 1 Mo": 6, "H to 1 Si": 5, "H to 2 Mo and 1 Si": 1}, "bonds_to_the_slab_Å": {"H–Mo": "1.72 to 2.03", "H–Si": "1.49 to 1.90"}, "to_the_nearest_other_copy_Å": "1.81 to 2.62", "mean_bader_charge_e": -0.42, "work_function_eV": 4.75, "largest_move_of_a_slab_atom_Å": 0.38, "the_last_copy_is_bonded": "H to 1 Mo and 1 Si", "the_last_copy's_wavenumbers_cm-1": "686 964 1407", "structure_Å": "H 7.65 8.96 0.58; H 0.56 0.99 -0.16; H -1.07 9.00 1.08; H 3.27 0.39 -0.13; H 8.58 7.41 1.13; H 1.67 2.39 1.56; H -0.97 7.06 1.20; H 0.72 9.46 -0.17; H 10.26 1.78 1.57; H 5.70 8.12 1.55; H 4.79 10.96 1.05; H 4.43 2.03 1.10; H -0.72 3.23 -0.15; H 7.26 6.04 -0.12; H 0.88 7.65 1.07; H 1.81 10.92 1.56; H 9.71 5.18 1.55; H 3.00 4.24 1.20; H 4.67 6.63 -0.17; H 8.13 1.92 1.10; H 8.70 3.71 -0.17; H 3.28 8.91 -0.14; H 0.44 4.84 1.11; H 4.87 4.81 1.07; H 2.93 6.19 1.07; H 6.85 3.20 0.98; H 11.14 -0.20 1.17; H -3.08 10.51 0.97"}}, {"copies": 32, "per_nm²": 23.6, "mean_of_all_copies_eV": {"rev-vdW-DF2": -0.05, "r²SCAN+rVV10": -0.09, "optB88-vdW": -0.04, "RPBE": 0.07}, "in_rev-vdW-DF2": {"copies_by_their_bonds": {"H to 1 Mo and 1 Si": 8, "H to 1 Si": 8, "H to 1 Mo": 4, "H to 2 Mo": 4, "H to 3 Mo": 4, "H to 2 Mo and 1 Si": 4}, "bonds_to_the_slab_Å": {"H–Mo": "1.74 to 2.06", "H–Si": "1.49 to 1.88"}, "to_the_nearest_other_copy_Å": "1.91 to 2.28", "copies_under_a_slab_atom": 4, "mean_bader_charge_e": -0.45, "work_function_eV": 4.72, "largest_move_of_a_slab_atom_Å": 1.16, "the_last_copy_is_bonded": "H to 2 Mo and 1 Si", "the_last_copy's_wavenumbers_cm-1": "602 821 1477", "structure_Å": "H 1.02 3.26 0.56; H 4.51 2.29 1.23; H 2.43 3.20 2.32; H -1.84 10.19 1.54; H 3.73 4.88 1.21; H -0.19 9.54 0.10; H 10.97 0.97 0.56; H -0.72 3.21 -0.23; H 1.83 10.99 1.54; H 0.26 5.01 1.21; H 7.72 10.52 1.21; H 6.15 4.54 1.54; H 7.48 1.95 1.23; H 2.98 6.62 0.56; H 4.72 6.67 -0.23; H 9.36 2.49 0.05; H 1.37 8.14 0.05; H 8.50 7.94 1.23; H 9.55 1.04 2.32; H 7.80 3.90 0.10; H 1.56 6.68 2.33; H -0.51 7.60 1.23; H 3.27 8.86 -0.23; H 9.82 5.34 1.54; H 6.42 8.84 2.32; H 4.26 10.66 1.21; H 6.62 7.39 0.05; H 5.01 8.91 0.56; H 8.17 5.98 0.10; H 4.18 0.34 0.10; H 0.73 1.02 -0.23; H 2.62 1.74 0.05"}}], "denser_layers": "The search stopped at our limit of 24 copies a nm². The last rows may lie past any real saturation.", "unevenness": "In rev-vdW-DF2 these counts lie above patches of a thinner and a denser layer: 4 (0.25 eV a cell), 8 (0.29 eV a cell), 12 (0.41 eV a cell), 16 (0.36 eV a cell). Either the copies gather into islands, or the denser layer rebuilds the face, or the cell or the search missed a lower arrangement.", "lower_structures": ["In rev-vdW-DF2, with 28 in the cell, a start in which two copies came within bonding distance ended 0.24 eV a cell lower, so that layer is at best metastable.", "In rev-vdW-DF2, with 32 in the cell, a start in which two copies came within bonding distance ended 0.61 eV a cell lower, so that layer is at best metastable."], "whether_the_methods_agree_on_further_copies": {"margin_eV": 0.05, "on_each_member's_sign": {"agree": 2, "disagree": 1, "too_close_to_tell": 5}, "on_each_pair's_order": {"agree": 15, "disagree": 1, "too_close_to_tell": 12}}, "doubts": ["Some of these results are doubtful; see the notes after them."], "notes_on_the_results": {"doubts": ["With 32 in the cell, atoms of the slab move by up to 1.2 Å, which the listed structures don't show. So those energies include a lifting of atoms or a rebuilding of the face, which wasn't searched for itself. They can lie several eV a cell above the lowest, so no further copy's energy is listed between such a row and the next."]}, "run_times": ["a search for a fragment's layers with the learned potential PET-MAD (104 atoms): 1,509 s on 16 vCPUs (AMD EPYC).", "anneals by molecular dynamics, and relaxations with a learned potential, and not DFT, 9 runs (73 to 104 atoms): 49 to 105 s each on one shared H100.", "relaxations with a learned potential, and not DFT, 9 runs (73 to 104 atoms): 1 to 2 s each on one shared H100.", "rev-vdW-DF2 relaxation of a slab in our DFT code, 39 runs (72 to 104 atoms): 31 to 209 s each on 16 vCPUs (AMD EPYC).", "rev-vdW-DF2 single point on a slab in our DFT code, with a search for lower electronic states, 11 runs (72 to 104 atoms): 19 to 533 s each on 16 vCPUs (AMD EPYC).", "r²SCAN+rVV10 single point on a slab in our DFT code, with a search for lower electronic states, 10 runs (72 to 104 atoms): 95 to 232 s each on 16 vCPUs (AMD EPYC).", "optB88-vdW single point on a slab in our DFT code, with a search for lower electronic states, 10 runs (72 to 104 atoms): 30 to 77 s each on 16 vCPUs (AMD EPYC).", "RPBE single point on a slab in our DFT code, with a search for lower electronic states, 10 runs (72 to 104 atoms): 39 to 62 s each on 16 vCPUs (AMD EPYC).", "rev-vdW-DF2 force constants of an adsorbate by finite differences in our DFT code, 9 runs (73 to 104 atoms): 91 to 188 s each on 16 vCPUs (AMD EPYC)."]}